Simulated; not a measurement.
{"formula": "Ba6AgN", "space_group": "R-3", "property": "magnetic ground state among collinear orders", "method": {"name": "r²SCAN", "program": "dft", "known_error": "On metals with no moment on V to Ni or in an f shell in our tests, it told rightly whether a magnet has a net moment or is an antiferromagnet in 4 of 7, gave moments to 7 of 18 that have no magnetic order, and made weak magnets' moments several times too large. Its competing phases and elements may have used any of our builds. Put on one zero, their energies agreed within 0.13 meV per atom in nine of ten, but about one magnetic run in fifty ended in another state."}, "notes": ["The moments are spins alone, and a site's is that within a sphere whose radius is about 0.4 of its atom's shortest bond.", "The polarisation is averaged over about 0.1 eV.", "r²SCAN can give a metal moments that are too large, or that the real one lacks, and can choose the wrong order."], "caution": "Some of these results are doubtful; see the notes after them.", "structure": {"cell": {"a": 7.73, "c": 21.869}, "sites": [["Ba", "18f", 0.004, 0.2952, 0.4248], ["Ag", "3a", 0, 0, 0], ["N", "3b", 0, 0, 0.5]], "relaxed_in": "r²SCAN", "starting_structure": "a calculated one from the Alexandria database"}, "values": {"magnetic_order": "ferromagnetic", "kind_of_order_is_decided_in_this_method": false, "net_moment_μB_per_formula_unit": 0.16, "magnetisation_T": 0.005, "site_moments_μB": {"Ag": 0.06, "N": 0.03}, "spin_polarisation_at_fermi_level_percent": 74, "list_of_orders": [{"order": "parallel spins", "energy_meV_per_magnetic_atom": 0}, {"order": "no moments", "energy_meV_per_magnetic_atom": 167}]}, "ground_state": {"method": "r²SCAN", "program": "dft", "energy_above_hull_meV_per_atom": 61}, "notes_on_the_results": {"notes": ["By their coarse meshes of k-points, the list's energies can be several meV off.", "The magnetic order is undecided, since no order with opposed spins was tried. The values are for parallel spins.", "This is the lowest state found from two collinear starts. The list's distances and energies, per Ag, are from rougher runs with fewer k-points, on the structure relaxed from parallel spins. With the two compared states relaxed and with the full k-points, the best other state lies 144 meV per Ag higher."]}}